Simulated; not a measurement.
{"formula": "Sr4Nb2O9", "space_group": "P6_3/m", "property": "vacancy", "of": {"defect": "Sr vacancy", "charge": 0}, "method": {"name": "r²SCAN supercell, relaxed in a fixed cell", "program": "dft", "known_error": "In 25 pure metals the vacancy's energy was 0.3 eV from the measured one on average and up to 1.1 eV off, and five vacancies other than O's in compounds with a gap were 0.2 to 1.1 eV too low; no alloy or metallic compound was checked, and of magnetic compounds only two oxides, whose O vacancies were 0.3 and 0.9 eV too high."}, "notes": ["Only the neutral defect was calculated, though in a crystal with a gap a charged one may cost less.", "An element's sites are numbered in the order in which the structure lists them.", "The remaining notes are on the crystal's structure and ground state.", "In a wide-gap oxide of Ti, V, Nb, Ta, Mo or W, the gap in r²SCAN is typically 0 to 15% below the measured edge of absorption, by our tests."], "values": {"formation_energy_with_its_atom_put_in_its_element_eV": null, "element_as": null, "change_of_net_moment_muB": null}, "structure": {"cell": {"a": 5.883, "c": 15.692}, "sites": [["Sr", "2a", 0, 0, 0.25], ["Sr", "2b", 0, 0, 0], ["Sr", "4f", "1/3", "2/3", 0.1389], ["Nb", "4f", "1/3", "2/3", 0.6542], ["O", "6h", 0.448, 0.0374, 0.25], ["O", "12i", 0.0826, 0.3501, 0.6032]], "relaxed_in": "r²SCAN", "starting_structure": "a calculated one from the Materials Project"}, "ground_state": {"method": "r²SCAN", "program": "dft", "energy_above_hull_meV_per_atom": 0, "magnetic_order": "none"}, "notes_on_the_results": {"notes": ["Its energy isn't settled. Of the 54 atoms over 5.1 Å away, it moves 2 by more than the 0.5 Å that is allowed. The largest such move is O's 0.83 Å, so the supercell may be too small for it, or the crystal unstable. In a supercell of 90 atoms that repeats every 10.2 Å, the calculation gave 8.37 eV for the vacancy on Sr3, against fcc Sr (space group Fm-3m, ferromagnetic in r²SCAN, unlike the real metal; the moments lower that metal by about 8 meV per Sr atom). A lone vacancy's energy in this crystal may be very different, so nothing here counts as a value. A learned potential (PET-OMat) gave DFT its first guess. 11 further starting structures for DFT, on three of the sites, had a new bond between two of the vacancy's anions. One of those gave the lowest form. Such a starting structure might lower another site too.", "The remaining notes are on the crystal's structure and ground state.", "The crystal's relaxation began in space group P-1 with 30 atoms in the primitive cell, and ended within 0.03 Å of the higher symmetry of space group P6_3/m."]}, "run_times": {"this_property": ["The learned potential PET-OMat, relaxations of a supercell with a vacancy (89 atoms, 5 defect positions): 5.9 min on 16 vCPUs (AMD EPYC).", "r²SCAN relaxation in a fixed cell, 24 runs (4 k-points): from 32 s (89 atoms, 6 steps) to 2.4 min (89 atoms, spin-polarised, 11 steps) on 16 vCPUs, summing to 27 min.", "r²SCAN single point, 53 runs: from 14 s (30 atoms, 36 k-points) to 63 s (89 atoms, 4 k-points, spin-polarised) on 16 vCPUs, summing to 34 min.", "r²SCAN single point (30 atoms, 12 k-points): 13 s on 4 vCPUs (AMD EPYC).", "Together these used 18 vCPU-hours.", "Its runs, timed or not, include those on the perfect crystal, but not any shared ones behind its element's energy."]}}